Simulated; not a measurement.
{"formula": "Nb3CrFe8", "space_group": "R3m", "property": "electric field gradients and quadrupole couplings", "method": {"name": "r²SCAN", "program": "dft", "known_error": "In our tests on 74 crystals, none a known magnet or with a U, 83 quadrupole couplings lay typically 10% from the measured ones, but small ones can be far off, and in four salts with nearly degenerate d orbitals Fe's Mössbauer splittings were mostly 1.6 to 3 times too large."}, "notes": ["The gradients are for atoms at rest. Vzz is the tensor's principal value of largest size. A coupling is the size of eQVzz/h, for the isotope's tabulated quadrupole moment Q (Stone, IAEA, INDC(NDS)-0833, 2021). A site's number counts its element's sites in the structure's order.", "The gradients are those of the magnetic state, whose order, uneven filling of the orbitals or slight distortion can give a site a gradient or an asymmetry that the structure's symmetry forbids. Where it makes a site's atoms differ, the largest is given. An NQR line leaves out the hyperfine field of that order, which would split it.", "The remaining notes are on the crystal's structure and ground state.", "r²SCAN puts the magnetic metals Cr, Fe and Co too low in energy beside many of their compounds, so one that has been made can seem unstable, most of all where that element is among its competing phases.", "r²SCAN can give a metal moments that are too large, or that the real one lacks, and can choose the wrong order."], "caution": "Some of these results are doubtful; see the notes after them.", "structure": {"cell": {"a": 4.841, "c": 23.768}, "sites": [["Nb", "3a", 0, 0, 0], ["Nb", "3a", 0, 0, 0.1283], ["Nb", "3a", 0, 0, 0.509], ["Cr", "3a", 0, 0, 0.6294], ["Fe", "3a", 0, 0, 0.3162], ["Fe", "3a", 0, 0, 0.8159], ["Fe", "9b", 0.1668, 0.8332, 0.3994], ["Fe", "9b", 0.1671, 0.8329, 0.8996]], "relaxed_in": "r²SCAN", "starting_structure": "a calculated one from the Alexandria database"}, "values": {"sites": {"Nb1": {"Vzz_1e21_V_per_m2": -0.53, "asymmetry": 0.0, "Vzz_axis": "along c (towards a neighbouring Nb)", "isotope": "93Nb", "quadrupole_coupling_size_MHz": 4.12, "highest_NQR_line_MHz": 0.686}, "Nb2": {"Vzz_1e21_V_per_m2": -1.96, "asymmetry": 0.0, "Vzz_axis": "along c (towards a neighbouring Nb)", "isotope": "93Nb", "quadrupole_coupling_size_MHz": 15.1, "highest_NQR_line_MHz": 2.52}, "Nb3": {"Vzz_1e21_V_per_m2": -0.18, "asymmetry": 0.0, "Vzz_axis": "along c (towards a neighbouring Cr)", "isotope": "93Nb", "quadrupole_coupling_size_MHz": 1.42, "highest_NQR_line_MHz": 0.236}, "Cr": {"Vzz_1e21_V_per_m2": 0.31, "asymmetry": 0.0, "isotope": "53Cr", "quadrupole_coupling_size_MHz": 1.11, "highest_NQR_line_MHz": 0.554}, "Fe1": {"Vzz_1e21_V_per_m2": -4.35, "asymmetry": 0.0}, "Fe2": {"Vzz_1e21_V_per_m2": -5.14, "asymmetry": 0.0}, "Fe3": {"Vzz_1e21_V_per_m2": -4.83, "asymmetry": 0.09}, "Fe4": {"Vzz_1e21_V_per_m2": -4.59, "asymmetry": 0.16}}}, "ground_state": {"method": "r²SCAN", "program": "dft", "energy_above_hull_meV_per_atom": 41, "magnetic_order": "ferrimagnetic"}, "notes_on_the_results": {"notes": ["By Löwdin's projections, Nb1's d orbitals hold 4.39 electrons, and dxy + dx²−y² − (dxz + dyz)/2 − dz² is 0.00, with z along the axis of Vzz; Nb2's d orbitals hold 4.39 electrons, and dxy + dx²−y² − (dxz + dyz)/2 − dz² is −0.05, with z along the axis of Vzz; Nb3's d orbitals hold 4.40 electrons, and dxy + dx²−y² − (dxz + dyz)/2 − dz² is −0.03, with z along the axis of Vzz. These counts move charge from anions to cations, so they compare only between sites with like neighbours, and to about 0.03 electron. A positive imbalance makes Vzz more positive, but uneven p orbitals, which aren't counted, often outweigh it.", "At Cr, Fe1, Fe2, Fe3 and Fe4, a coarser mesh of k-points may change the gradient by up to a quarter, or by 0.04 × 10²¹ V/m² where it is small."]}, "run_times": {"this_property": ["r²SCAN single point with electric field gradients, 2 runs (12 atoms, spin-polarised): 51 s (500 k-points) and 72 s (1,323 k-points) on 16 vCPUs (AMD EPYC).", "r²SCAN single point (12 atoms, 784 k-points, spin-polarised): 65 s on 16 vCPUs (AMD EPYC).", "Together these used 50 vCPU-minutes."]}}